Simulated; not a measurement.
{"formula": "BaCd2Ge2", "space_group": "I4/mmm", "property": "Seebeck coefficient against doping and temperature", "of": {"carriers": "electrons"}, "method": {"name": "Boltzmann equation at a constant relaxation time, on HSE06's bands with spin–orbit coupling, as our own script fitted them to its levels and r²SCAN's", "program": "The DFT code and BoltzTraP2 26.3.1", "known_error": "In our tests on five undoped semimetals at 300 K, it had the wrong sign in two, and missed the measured coefficients by 8 to 79 μV/K, while it gave another, Fe₂VAl, a false gap of about 1 eV. In later tests with the DFT code on ScAs and WSi₂, whose bands overlap by over 1 eV, it had the right signs, and missed their small coefficients by up to 7 μV/K. Our only test on a doped crystal whose bands overlap by over 0.1 eV in r²SCAN was Cu₃SbSe₄, which is really a semiconductor, and there it missed measured coefficients by up to 370 μV/K."}, "notes": ["Each mass is that of one parabolic band with as many electrons and the same conductivity or Seebeck coefficient. Those are of the electrons alone, and count the undoped crystal's own among them.", "The values without an axis are for grains of all orientations side by side.", "While one sign of carrier conducts, the coefficient depends on how the relaxation time changes with energy, and not on its length. The second set of values has scattering in proportion to the density of states, which in doped crystals missed measurements by more, nearly always falling short, and sometimes had the wrong sign. Among undoped semimetals it had the measured sign in CoSi, NbP, NbAs, TaAs and ScAs, but on r²SCAN's bands not in Fe₂VAl.", "Doping only moves the Fermi level in the static crystal's bands, which is crude at 10²¹ per cm³. Phonon drag and polarons are left out, and whether the crystal can be so doped or so heated isn't calculated."], "caution": "Some of these results are doubtful; see the notes after them.", "structure": {"cell": {"a": 4.741, "c": 11.179}, "sites": [["Ba", "2a", 0, 0, 0], ["Cd", "4d", 0, 0.5, 0.25], ["Ge", "4e", 0, 0, 0.386]], "relaxed_in": "r²SCAN", "starting_structure": "a measured one from the Crystallography Open Database"}, "values": {"seebeck_coefficient_microvolt_per_K": null}, "ground_state": {"method": "r²SCAN", "program": "dft", "energy_above_hull_meV_per_atom": 0, "magnetic_order": "none"}, "notes_on_the_results": {"notes": ["The interpolation misses further points by about 14 meV, which is more than our check allows. So the figures are only a guide, and aren't counted as this crystal's values.", "The bands are r²SCAN's, corrected by a fit to HSE06's own levels at 96 k-points. Near the edges the fit misses a point that is left out of it by about 14 meV, on average.", "The bands have an overlap of 1.03 eV, against an overlap of 0.90 eV in r²SCAN with spin–orbit coupling. A narrow gap or an overlap can change much with the method, and these results with it. HSE06 was made self-consistent on a thin k-mesh, which can widen a narrow gap by about 0.05 eV.", "Within 0.3 eV of their bottom, the conduction bands have minima at a point near k = (0, 0, 0.26) (2 valleys). Here k is in the reciprocal axes of the conventional cell. Valleys with a barrier of under 15 meV between them count as one.", "BoltzTraP2 interpolated the bands from 717 k-points that symmetry leaves distinct, and misses further points in and around the overlap by about 14 meV.", "If the real crystal has a gap, even HSE06 may leave it too narrow or closed, since the structure was relaxed without one, which can move the bonds that set it.", "The undoped crystal's own electrons and holes change the coefficient by 10 μV/K or more up to 10²¹ per cm³ at 300 K, up to 10²¹ at 600 K and up to 10²¹ at 900 K, and the second set's often at heavier doping and lower temperature too. Those values, of which some even have their sign reversed, hang on the overlap, and on giving electrons and holes the same relaxation time.", "The undoped values hang on the overlap, and the coefficient above all on the assumption that electrons and holes have the same relaxation time. At 900 K the two sets disagree even in its sign, so the bands alone don't settle it.", "The highest power factor is sought among the dopings of 10¹⁷ to 10²¹ per cm³ that give the coefficient the carriers' own sign, and leave the Fermi level within 0.5 eV of the overlap. At 300, 600 and 900 K it is still rising at one of those limits. At 300, 600 and 900 K its coefficient is under 100 μV/K in size, so the carriers' own conduction of heat would leave a poor thermoelectric."]}, "run_times": {"this_property": ["r²SCAN+SOC single point with band energies, 10 runs (5 atoms, 400 k-points): from 9 s (bands at 8 k-points) to 24 s (bands at 98 k-points) on 16 vCPUs (Intel Xeon), summing to 2.9 min.", "Gaussian-process model of a hybrid's correction to the bands, 5 runs: 2 s each on 4 vCPUs (AMD EPYC), summing to 10 s.", "HSE06+SOC single point with band energies, 4 runs (5 atoms, 32 k-points, light settings): from 55 s (bands at 20 k-points) to 92 s (bands at 28 k-points) on 16 vCPUs (Intel Xeon), summing to 4.8 min.", "BoltzTraP2, band interpolation and Boltzmann transport (5 atoms, 6 bands, 717 irreducible k-points): 21 s on 4 vCPUs (AMD EPYC).", "BoltzTraP2, band interpolation and search for valleys (5 atoms, 6 bands, 717 irreducible k-points): 21 s on 4 vCPUs (AMD EPYC).", "Together these used 2.1 vCPU-hours."]}}